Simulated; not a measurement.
{"formula": "MnPSe3", "space_group": "R-3", "property": "lattice thermal conductivity", "of": {"temperature_K": 600}, "method": {"name": "the phonons' Boltzmann equation with three-phonon, four-phonon and isotope scattering but none by spins, and wave-like tunnelling between branches, on forces from r²SCAN+rVV10", "program": "The DFT code, phono3py 4.13 and FourPhonon 1.3, with our own scripts for the force constants", "known_error": "In our test of r²SCAN+rVV10 near 300 K on 14 crystals of layers or chains, and none of molecules, it was typically a factor of 1.4 from the measured value, and mostly too high. None of those was a metal or a magnet, or held hydrogen."}, "notes": ["The crystal is taken as perfectly ordered, and any mixing of its elements on one kind of site, as in a solid solution, would usually lower the conductivity, and greatly if their masses differ widely.", "The conductivity is a mean over directions, for the perfect lattice as it is at 0 K, whether or not that survives to this temperature.", "The force constants were fitted to the forces in 142 randomly displaced supercells, with Born charges found by perturbation theory with PBEsol+U, on the crystal as relaxed in that, with a U of 3.9 eV on Mn.", "Across weak bonds the value is the least sure: in three layered crystals, other random supercells moved it by 11 to 24%, and the ratio of the best direction to the worst by up to 37%.", "The forces are those of the antiferromagnetic state that was calculated, at 0 K. Heat that the spins carry is left out, and so is their scattering of phonons. That scattering would lower the lattice's part, above all where the spins are disordered. In our test at 300 K, MnF₂, MnO and MnTe, and NiO and Fe₂O₃ with a U, came out at 0.7 to 1.4 times their measured conductivities, but Cr₂O₃ at 3.4 times.", "The strongest bonds set the cubic forces' share, which says little of a loosely held atom.", "The carriers' medians are weighted by the heat that each mode carries, and that of the free path needn't be the product of the other two. These medians follow whichever modes still carry the heat, so more scattering can raise them.", "The carriers' speed along a direction is only its part that way, and the figures that name no direction are of the mean.", "Branches are counted from the lowest at each wavevector.", "The phonons' mesh has 1,089 wavevectors, and a listed mode's share of the heat is that of all its equivalent wavevectors together. The modes nearest Γ also stand for the longer waves that the mesh misses, so their shares, and those of the lowest frequencies, depend on the mesh.", "Tunnelling between branches is in the conductivity, and is left out of the shares of the heat and of the medians.", "The grains' walls are taken to scatter every phonon. The values by axis within one grain have the bulk crystal's tunnelling.", "The heat capacity and the diffusivity too are the vibrations' alone.", "Wavevectors q are in the reciprocal axes of the conventional cell.", "The remaining notes are on the crystal's structure and ground state.", "Without a U, the gap in r²SCAN+rVV10 of a compound with moments on an open d shell can be several times too narrow.", "r²SCAN+rVV10 can choose the wrong magnetic order, or give one to a crystal that really has none."], "caution": "Some of these results are doubtful; see the notes after them.", "values": {"conductivity_W_per_m_K": 1.5, "conductivity_by_axis_W_per_m_K": {"a": 2.0, "b": 2.0, "c": 0.49}, "isotopically_pure_conductivity_W_per_m_K": 1.5, "conductivity_in_100_nm_grains_W_per_m_K": 1.3, "conductivity_by_axis_within_one_100_nm_grain_W_per_m_K": {"a": 1.7, "b": 1.7, "c": 0.35}, "frequency_below_which_heat_is_carried_in_100_nm_grains_cm-1": {"50%": 44, "90%": 89}, "percent_of_heat_by_the_lowest_three_branches_in_100_nm_grains": 73, "lattice_thermal_diffusivity_mm2_per_s": 0.89, "isochoric_heat_capacity_MJ_per_m3_K": 1.73, "heat_carriers": {"median_free_path_nm": 18, "median_speed_km_per_s": 2.3, "median_lifetime_ps": 6.2, "percent_of_heat_capacity_that_carries_half_the_heat": 1.2}, "heat_carriers_along_the_best_direction": {"median_speed_km_per_s": 1.9, "median_lifetime_ps": 5.6, "percent_of_heat_capacity_that_carries_half_the_heat": 0.75}, "heat_carriers_along_the_worst_direction": {"median_speed_km_per_s": 1.4, "median_lifetime_ps": 17, "percent_of_heat_capacity_that_carries_half_the_heat": 0.09}, "frequency_below_which_heat_is_carried_cm-1": {"50%": 41, "90%": 77}, "percent_of_heat_by_frequency_cm-1": {"0 to 20": 14, "20 to 40": 36, "40 to 60": 26, "60 to 80": 16, "80 to 100": 3, "100 to 120": 1, "120 to 140": 2, "over 140": 3}, "percent_of_heat_by_branch": {"1": 24, "2": 24, "3": 28, "4": 13, "5": 1, "6": 1, "7 to 30": 8}, "modes_that_carry_the_most_heat": [{"branch": 3, "at": "q = (1/11, 0, 0)", "equivalent_wavevectors": 6, "frequency_cm-1": 25, "speed_km_per_s": 4.4, "lifetime_ps": 17, "percent_of_heat": 4.3}, {"branch": 3, "at": "q = (1/11, 0, 1/3)", "equivalent_wavevectors": 6, "frequency_cm-1": 26, "speed_km_per_s": 4.2, "lifetime_ps": 15, "percent_of_heat": 3.0}, {"branch": 3, "at": "q = (0, 1/11, 1/3)", "equivalent_wavevectors": 6, "frequency_cm-1": 26, "speed_km_per_s": 4.2, "lifetime_ps": 14, "percent_of_heat": 2.9}, {"branch": 2, "at": "q = (1/11, 0, 0)", "equivalent_wavevectors": 6, "frequency_cm-1": 15, "speed_km_per_s": 2.7, "lifetime_ps": 20, "percent_of_heat": 1.9}, {"branch": 1, "at": "q = (1/11, 0, 1/3)", "equivalent_wavevectors": 6, "frequency_cm-1": 15, "speed_km_per_s": 2.0, "lifetime_ps": 34, "percent_of_heat": 1.6}, {"branch": 1, "at": "q = (0, 1/11, 1/3)", "equivalent_wavevectors": 6, "frequency_cm-1": 15, "speed_km_per_s": 2.0, "lifetime_ps": 33, "percent_of_heat": 1.6}, {"branch": 3, "at": "q = (0, 0, 1/3)", "equivalent_wavevectors": 2, "frequency_cm-1": 14, "speed_km_per_s": 2.4, "lifetime_ps": 53, "percent_of_heat": 1.5}, {"branch": 3, "at": "q = (1/11, 1/11, 1/3)", "equivalent_wavevectors": 6, "frequency_cm-1": 42, "speed_km_per_s": 4.1, "lifetime_ps": 9.6, "percent_of_heat": 1.5}], "heat_capacity_weighted_anharmonic_linewidth_percent_of_frequency": 4.3, "that_linewidth_without_four_phonon_scattering_percent": 2.6, "cubic_forces_at_classical_thermal_displacements_percent_of_harmonic": 24, "four_phonon_percent_of_heat_carrying_phonons_scattering": 13, "tunnelling_percent_of_conductivity": 12}, "structure": {"cell": {"a": 6.354, "c": 20.072}, "sites": [["Mn", "6c", 0, 0, 0.1675], ["P", "6c", 0, 0, 0.4446], ["Se", "18f", -0.0009, 0.3351, 0.2512]], "relaxed_in": "r²SCAN+rVV10", "starting_structure": "a calculated one from the Materials Project"}, "ground_state": {"method": "r²SCAN+rVV10", "program": "dft", "energy_above_hull_meV_per_atom": 0, "magnetic_order": "antiferromagnetic"}, "notes_on_the_results": {"notes": ["The conductivity would be 17% higher without four-phonon scattering, and 3% lower in the relaxation-time approximation.", "Our own correction for the longest sound waves, which phono3py's mesh samples poorly, gives 8% of the conductivity.", "Tunnelling isn't calculated again for the mean values without four-phonon scattering, with one isotope of each element and in grains, but is held at 0.18 W/(m K).", "By the fitted force constants, the lowest optical mode at Γ is 56 cm⁻¹, with 66% of its kinetic energy on Se and 34% on Mn; and the lowest mode of the waves that double the cell, at q = (0, 0, 3/2), is 23 cm⁻¹, moving the atoms mostly perpendicular to c, with 72% of its kinetic energy on Se and 18% on Mn. Under 40 cm⁻¹ the fit can be off by tens of cm⁻¹, and can hide a weak instability.", "At 600 K its phonons are strongly damped. Heat then also shifts their frequencies, which is left out, and can change the value by a third or more.", "A separate calculation of its harmonic spectrum, by frozen waves, found no imaginary mode at its own wavevectors."]}, "run_times": {"this_property": ["Drawing of randomly displaced supercells: 2 s on 4 vCPUs (AMD EPYC).", "r²SCAN+rVV10 single point, 146 runs (spin-polarised): from 18 s (30 atoms, 12 k-points) to 82 s (50 atoms, 18 k-points) on 16 vCPUs (AMD EPYC), summing to 81 min.", "PBEsol+U single point (10 atoms, 50 k-points, spin-polarised): 11 s on 4 vCPUs (AMD EPYC).", "PBEsol+U relaxation (10 atoms, 50 k-points, spin-polarised, 8 steps): 32 s on 4 vCPUs (AMD EPYC).", "PBEsol+U relaxation (10 atoms, 196 k-points, spin-polarised, 2 steps): 12 s on 16 vCPUs (AMD EPYC).", "PBEsol+U single point with band energies, 3 runs (10 atoms, 196 k-points, spin-polarised): from 16 s (bands at 46 k-points) to 24 s (bands at 65 k-points) on 16 vCPUs (AMD EPYC), summing to 56 s.", "PBEsol+U DFPT permittivity and Born charges with their ground state (10 atoms, 81 k-points, 200-point k-mesh for the field's response in a reduced basis, spin-polarised): 3.3 min on 16 vCPUs (AMD EPYC).", "phono3py and FourPhonon, phonon Boltzmann transport with three-phonon scattering and randomly sampled four-phonon processes, after a fit of force constants to given forces (10 atoms, 1,089 three-phonon q-points): 4.1 min on 16 vCPUs (Intel Xeon).", "Together these used 24 vCPU-hours."]}}